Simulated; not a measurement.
{"formula": "Zr4Cr4Si7", "space_group": "I4/mmm", "property": "altermagnetism and spin splitting", "method": {"name": "r²SCAN", "program": "dft", "known_error": "Its classing of a given order agreed with a second analysis for all 137 antiferromagnets in our tests, so it is as sure as the calculated order and structure."}, "notes": ["The remaining notes are on the crystal's structure and ground state.", "r²SCAN puts the magnetic metals Cr, Fe and Co too low in energy beside many of their compounds, so one that has been made can seem unstable, most of all where that element is among its competing phases.", "r²SCAN can give a metal moments that are too large, or that the real one lacks, and can choose the wrong order."], "structure": {"cell": {"a": 13.378, "c": 5.129}, "sites": [["Zr", "8h", 0.3636, 0.3636, 0], ["Zr", "8i", 0.1944, 0, 0], ["Cr", "16k", 0.1479, 0.6479, 0.25], ["Si", "4e", 0, 0, 0.2494], ["Si", "8h", 0.2056, 0.2056, 0], ["Si", "8i", 0.4113, 0, 0], ["Si", "8j", 0.2115, 0.5, 0]], "relaxed_in": "r²SCAN", "starting_structure": "a calculated one from the Materials Cloud three-dimensional crystals database, as copied in the data set Massive Atomic Diversity"}, "values": {"is_altermagnet": false, "largest_spin_moment_within_a_sphere_μB": 2.01, "best_other_order_less_best_altermagnet_meV_per_magnetic_atom": -55}, "ground_state": {"method": "r²SCAN", "program": "dft", "energy_above_hull_meV_per_atom": 26, "magnetic_order": "antiferromagnetic"}, "notes_on_the_results": {"notes": ["In the calculated order, spins are opposed in all of the Cr–Cr pairs at 2.56 Å. The real crystal's pattern can be another.", "It isn't an altermagnet, since a translation takes one spin's atoms to the other's, which makes the two spins' bands the same at every k-point. Of the orders that were searched, the best altermagnet lies 55 meV per Cr higher. That compares the best order of each sort on the structure and k-points of the search's rougher runs, and so leaves out what each gains by relaxing."]}}